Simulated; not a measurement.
{"fragment": "CH3NCH2", "formula": "C2H5N", "face": "Al₃Ti(110)", "about": "Part of a network of reactions for the thermal atomic layer deposition of Al3Ti on itself. The slab was cut from the crystal at rev-vdW-DF2's lattice (a = 3.833, c = 8.610 Å), and is 8.1 Å thick, with its lowest 57% of atoms held and Al outermost. In rev-vdW-DF2 it had the lowest surface energy of 23 endings of 9 low-index faces that aren't polar, each in its smallest cell, at chemical potentials midway between those of the film's equilibria with its two neighbouring solids. In rev-vdW-DF2's tests of this slab with Cl, CO and an adatom, a finer k-mesh than the energies' moved an energy of adsorption by up to 0.03 eV (1.9%), a wider cell (where the site was the same) by 0.007 eV (0.5%), and more held layers by 0.07 eV (4.5%), where the percentages are of those energies' mean size.", "method": "Plane-wave PAW DFT. rev-vdW-DF2 made the structures and vibrations, from starts that learned potentials proposed, and r²SCAN+rVV10, optB88-vdW and RPBE are single points on those structures. optB88-vdW is close kin to rev-vdW-DF2, so their agreement shows little, and RPBE has no dispersion, so it binds large fragments too weakly. A star marks what is adsorbed. Each fragment is alone in its cell on a clean face, where a film that grows is crowded and rough. Energies are electronic, with no zero-point energy unless they say so. The slab is Al66Ti18, with its lowest 48 atoms held, in a cell of 1.40 nm² by 25 Å, with a dipole correction. Its k-mesh is 2×2 shifted for structures and 3×3 shifted for energies, which are extrapolated from a Gaussian smearing of 0.2 eV. Each energy had a search for lower electronic states. rev-vdW-DF2's also tested for a magnet, and the other methods have spin only where it found one. Free molecules and solids were relaxed in rev-vdW-DF2 too, in cells and meshes of their own, and each method has one cutoff for them and the slab. Atoms count as bonded within 1.22 times the sum of their covalent radii plus 0.1 Å, and hollows of different stacking aren't told apart. Wavenumbers are with the slab held still, so by the reduced mass the stretch of a bond to one of its atoms is too low, by up to about half where that atom is much the lighter.", "search": "The learned potential PET-MAD relaxed 112 starts, which were made by docking it at random sites. It then tried 64 changes to the lowest. Another learned potential relaxed 144 more starts. DFT relaxed 2 of the proposed structures.", "known_errors": ["Against 9 binding energies of H, O and small molecules on Ru, Rh and Ir, derived from measurements, the mean absolute error was 0.33 eV (29% of the mean size) in rev-vdW-DF2, 0.49 (43%) in r²SCAN+rVV10, 0.33 (29%) in optB88-vdW and 0.29 (25%) in RPBE. In rev-vdW-DF2, all of them were too strong. RPBE's error is mostly that of NH₃ and two alkanes, which it binds too weakly or not at all. In rev-vdW-DF2, 7 differences between them of over 0.2 eV (0.61 on average) were 25% off, and 100% had the right sign. So rev-vdW-DF2 missed our pass mark (0.2 eV and 25%, with differences under 50% off and 85% right in sign). Trends between faces are barely tested. No measured case had a halogen, a precursor or a large ligand, or was on Mo or a compound.", "A random 75 early fragments were searched again, about three times as hard and from another seed. In rev-vdW-DF2 that found a state over 0.1 eV lower (3% of a mean formation energy) in 6 of them, by at most 0.8 eV. The larger ones among them had had about 50 to 65 starts on PET-MAD, where later ones have 112."], "adsorption_energy_eV": {"reaction": "CH3NCH2(g) → CH3NCH2*", "rev-vdW-DF2": -1.36, "r²SCAN+rVV10": -1.42, "optB88-vdW": -1.43, "RPBE": -0.39, "range": "1.04 eV, 90% of their mean size (0.07 eV without RPBE)", "signs": "agree"}, "formation_energy_eV": {"reaction": "2 CH4(g) + NH3(g) → CH3NCH2* + 3 H2(g)", "rev-vdW-DF2": 1.74, "r²SCAN+rVV10": 2.07, "optB88-vdW": 1.62, "RPBE": 2.93, "range": "1.31 eV, 63% of their mean size (0.45 eV without RPBE)", "signs": "agree"}, "desorption": {"about": "Whole, by detailed balance with an ideal gas, assuming that every collision sticks with no barrier, on 15 sites a nm². It may react sooner. The adsorbate's atoms vibrate harmonically on a rigid slab, with imaginary modes and those under 50 cm⁻¹ raised to that, which understates the entropy of what is loosely bound.", "°C": [200, 300, 400], "rev-vdW-DF2_zero_point_change_on_adsorbing_eV": 0.04, "free_energy_of_adsorption_at_10_Pa_eV": {"rev-vdW-DF2": [0.01, 0.29, 0.56], "r²SCAN+rVV10": [-0.05, 0.23, 0.51], "optB88-vdW": [-0.06, 0.22, 0.5]}, "log10_rate_constant_per_s": {"rev-vdW-DF2": [4.2, 6.6, 8.2], "r²SCAN+rVV10": [3.6, 6.1, 7.8], "optB88-vdW": [3.5, 6.0, 7.8], "range": [0.7, 0.6, 0.4]}, "unbound_at_this_structure_or_too_weakly_bound_for_a_rate_in": ["RPBE"]}, "in_rev-vdW-DF2": {"bonded": "C to 1 Al; N to 1 Al and 1 Ti", "bonds_to_the_slab_Å": {"C1–Al(s)": [1.99], "N4–Al(s)": [1.9], "N4–Ti(s)": [2.4]}, "own_bonds_Å": {"C1–H2": 1.11, "C1–H3": 1.11, "C1–N4": 1.48, "N4–C5": 1.47, "C5–H6": 1.11, "C5–H7": 1.1, "C5–H8": 1.11}, "bader_charge_e": "not given, as its basins were doubtful", "work_function_eV": {"clean": 4.3, "with_it": 4.15}, "d_band_centre_of_the_bonded_atoms_when_clean_eV": 1.23, "largest_move_of_a_slab_atom_Å": 0.38, "wavenumbers_cm-1": "128 161 190 251 268 340 437 594 648 893 1037 1082 1085 1152 1181 1378 1408 1418 1434 2845 2867 2884 2920 2964", "poses_and_their_eV_above_it_on_the_structures_mesh": [["C to 2 Al and 1 Ti; N to 2 Al", -0.01], ["C to 1 Al; N to 1 Al and 1 Ti", 0.0]], "structure_Å": "C1 0.00 0.00 1.69; H2 0.64 0.80 2.11; H3 -0.26 -0.68 2.53; N4 -1.22 0.59 1.09; C5 -1.97 1.32 2.12; H6 -2.16 0.66 2.99; H7 -2.95 1.67 1.74; H8 -1.40 2.19 2.47; Al(s) 0.92 -0.85 0.15; Ti(s) -0.73 1.52 -1.08; Al(s) -2.15 -0.69 0.04"}, "run_times": ["a search for a fragment's poses with the learned potential PET-MAD (92 atoms): 487 s on 16 vCPUs (Intel Xeon).", "relaxations with a learned potential, and not DFT (92 atoms): 24 s on one shared H100.", "rev-vdW-DF2 relaxation of a slab, 3 runs (84 to 92 atoms): 22 to 130 s each on 16 vCPUs (AMD EPYC, Intel Xeon).", "rev-vdW-DF2 single point on a slab, with a search for lower electronic states, 4 runs (84 to 92 atoms): 16 to 386 s each on 16 vCPUs (AMD EPYC).", "r²SCAN+rVV10 single point on a slab, with a search for lower electronic states, 2 runs (84 to 92 atoms): 87 to 269 s each on 16 vCPUs (AMD EPYC, Intel Xeon).", "optB88-vdW single point on a slab, with a search for lower electronic states, 2 runs (84 to 92 atoms): 23 to 40 s each on 16 vCPUs (AMD EPYC).", "RPBE single point on a slab, with a search for lower electronic states, 2 runs (84 to 92 atoms): 21 to 28 s each on 16 vCPUs (AMD EPYC).", "rev-vdW-DF2 force constants of an adsorbate by finite differences in the DFT code, 2 runs (92 atoms): 268 to 889 s each on 16 vCPUs (AMD EPYC, Intel Xeon)."]}